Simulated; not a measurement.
{"formula": "Y3Rh3Ga8", "space_group": "Immm", "property": "shifts of the vibrations at Γ with pressure", "method": {"name": "harmonic modes at Γ, from force constants by perturbation theory in r²SCAN, in cells with 2% less and more volume, with the shape and atoms relaxed", "program": "The DFT code, with our own scripts for the modes and their slopes", "known_error": "In our only test on a metal, Sb, the slope was nearly twice the measured one, while in 14 insulators without moments, half of 62 measured slopes, all under 10 cm⁻¹ per GPa, were met within 0.4."}, "notes": ["A Grüneisen parameter is −d ln ν/d ln V, and a slope is that times the frequency over the bulk modulus, both at zero pressure and 0 K.", "In our tests, two codes' Grüneisen parameters differed by up to 0.15 for lines above 170 cm⁻¹, and mostly by up to 0.4 for those from 90 to 150, and none under 90 was compared. For a line near 90 cm⁻¹ that pressure softens fast, they were −5.9 and −4.4.", "In our tests on 20 non-magnetic metals in r²SCAN, 1.5 times the k-points along each axis changed the highest line's Grüneisen parameter by 3% or less in 18, and by 10 and 14% in the other two.", "The k-points can move a metal's low modes far: in our tests a denser mesh raised one by half in one metal, and made a large imaginary one real in another."], "caution": "Some of these results are doubtful; see the notes after them.", "values": {"highest_mode_slope_cm-1_per_GPa": 3.5, "highest_mode_gruneisen_parameter": 1.49, "least_gruneisen_parameter_of_modes_from_50_cm-1": 1.0, "modes": [{"frequency_cm-1": 77, "symmetry": "Ag", "allowed_in": "Raman", "gruneisen_parameter": 1.5, "slope_cm-1_per_GPa": 1.1, "kinetic_energy_and_motion": "Rh 50%, Ga 31%, Y 20%"}, {"frequency_cm-1": 83, "symmetry": "B3g", "allowed_in": "Raman", "gruneisen_parameter": 1.0, "slope_cm-1_per_GPa": 0.8, "kinetic_energy_and_motion": "Ga 74%, Rh 20%"}, {"frequency_cm-1": 92, "symmetry": "B1g", "allowed_in": "Raman", "gruneisen_parameter": 1.4, "slope_cm-1_per_GPa": 1.3, "kinetic_energy_and_motion": "Ga 66%, Rh 34%"}, {"frequency_cm-1": 94, "symmetry": "B3u", "allowed_in": "infrared", "gruneisen_parameter": 2.9, "slope_cm-1_per_GPa": 2.6, "kinetic_energy_and_motion": "Y 77%"}, {"frequency_cm-1": 102, "symmetry": "B2u", "allowed_in": "infrared", "gruneisen_parameter": 1.1, "slope_cm-1_per_GPa": 1.1, "kinetic_energy_and_motion": "Ga 60%, Y 22%, Rh 18%"}, {"frequency_cm-1": 103, "symmetry": "B3g", "allowed_in": "Raman", "gruneisen_parameter": 2.0, "slope_cm-1_per_GPa": 1.9, "kinetic_energy_and_motion": "Ga 54%, Y 42%"}, {"frequency_cm-1": 105, "symmetry": "B1u", "allowed_in": "infrared", "gruneisen_parameter": 1.9, "slope_cm-1_per_GPa": 1.9, "kinetic_energy_and_motion": "Ga 43%, Y 37%, Rh 20%"}, {"frequency_cm-1": 109, "symmetry": "B2g", "allowed_in": "Raman", "gruneisen_parameter": 2.0, "slope_cm-1_per_GPa": 2.0, "kinetic_energy_and_motion": "Ga 99%"}, {"frequency_cm-1": 110, "symmetry": "Au", "allowed_in": "neither Raman nor infrared", "gruneisen_parameter": 1.9, "slope_cm-1_per_GPa": 2.0, "kinetic_energy_and_motion": "Ga 100%"}, {"frequency_cm-1": 121, "symmetry": "B1u", "allowed_in": "infrared", "gruneisen_parameter": 2.4, "slope_cm-1_per_GPa": 2.8, "kinetic_energy_and_motion": "Y 67%, Ga 31%"}, {"frequency_cm-1": 123, "symmetry": "B3u", "allowed_in": "infrared", "gruneisen_parameter": 2.0, "slope_cm-1_per_GPa": 2.3, "kinetic_energy_and_motion": "Rh 56%, Ga 35%"}, {"frequency_cm-1": 125, "symmetry": "B2u", "allowed_in": "infrared", "gruneisen_parameter": 2.4, "slope_cm-1_per_GPa": 2.9, "kinetic_energy_and_motion": "Ga 44%, Y 30%, Rh 26%"}, {"frequency_cm-1": 126, "symmetry": "B2u", "allowed_in": "infrared", "gruneisen_parameter": 1.8, "slope_cm-1_per_GPa": 2.1, "kinetic_energy_and_motion": "Ga 51%, Rh 36%"}, {"frequency_cm-1": 130, "symmetry": "Ag", "allowed_in": "Raman", "gruneisen_parameter": 2.1, "slope_cm-1_per_GPa": 2.6, "kinetic_energy_and_motion": "Y 45%, Ga 33%, Rh 22%"}, {"frequency_cm-1": 131, "symmetry": "B2g", "allowed_in": "Raman", "gruneisen_parameter": 2.0, "slope_cm-1_per_GPa": 2.5, "kinetic_energy_and_motion": "Y 87%"}, {"frequency_cm-1": 132, "symmetry": "B3g", "allowed_in": "Raman", "gruneisen_parameter": 1.5, "slope_cm-1_per_GPa": 1.9, "kinetic_energy_and_motion": "Ga 77%, Rh 19%"}, {"frequency_cm-1": 133, "symmetry": "B1g", "allowed_in": "Raman", "gruneisen_parameter": 2.0, "slope_cm-1_per_GPa": 2.5, "kinetic_energy_and_motion": "Ga 60%, Rh 40%"}, {"frequency_cm-1": 134, "symmetry": "B3u", "allowed_in": "infrared", "gruneisen_parameter": 1.9, "slope_cm-1_per_GPa": 2.4, "kinetic_energy_and_motion": "Y 46%, Rh 45%"}, {"frequency_cm-1": 141, "symmetry": "B1u", "allowed_in": "infrared", "gruneisen_parameter": 2.1, "slope_cm-1_per_GPa": 2.9, "kinetic_energy_and_motion": "Rh 50%, Y 34%, Ga 17%"}, {"frequency_cm-1": 143, "symmetry": "B2u", "allowed_in": "infrared", "gruneisen_parameter": 1.6, "slope_cm-1_per_GPa": 2.2, "kinetic_energy_and_motion": "Y 73%, Rh 21%"}, {"frequency_cm-1": 146, "symmetry": "Ag", "allowed_in": "Raman", "gruneisen_parameter": 1.6, "slope_cm-1_per_GPa": 2.3, "kinetic_energy_and_motion": "Ga 79%, Rh 20%"}, {"frequency_cm-1": 158, "symmetry": "B3u", "allowed_in": "infrared", "gruneisen_parameter": 2.5, "slope_cm-1_per_GPa": 3.8, "kinetic_energy_and_motion": "Y 41%, Rh 32%, Ga 27%"}, {"frequency_cm-1": 163, "symmetry": "B3g", "allowed_in": "Raman", "gruneisen_parameter": 2.0, "slope_cm-1_per_GPa": 3.1, "kinetic_energy_and_motion": "Ga 86%"}, {"frequency_cm-1": 167, "symmetry": "Ag", "allowed_in": "Raman", "gruneisen_parameter": 1.8, "slope_cm-1_per_GPa": 2.9, "kinetic_energy_and_motion": "Ga 72%, Y 25%"}, {"frequency_cm-1": 167, "symmetry": "B1u", "allowed_in": "infrared", "gruneisen_parameter": 2.0, "slope_cm-1_per_GPa": 3.2, "kinetic_energy_and_motion": "Ga 91%"}, {"frequency_cm-1": 170, "symmetry": "B1u", "allowed_in": "infrared", "gruneisen_parameter": 2.13, "slope_cm-1_per_GPa": 3.5, "kinetic_energy_and_motion": "Ga 60%, Rh 25%"}, {"frequency_cm-1": 177, "symmetry": "B3g", "allowed_in": "Raman", "gruneisen_parameter": 1.72, "slope_cm-1_per_GPa": 2.9, "kinetic_energy_and_motion": "Ga 51%, Y 31%, Rh 18%"}, {"frequency_cm-1": 185, "symmetry": "B1u", "allowed_in": "infrared", "gruneisen_parameter": 1.6, "slope_cm-1_per_GPa": 2.8, "kinetic_energy_and_motion": "Rh 48%, Ga 34%, Y 18%"}, {"frequency_cm-1": 191, "symmetry": "B2u", "allowed_in": "infrared", "gruneisen_parameter": 1.48, "slope_cm-1_per_GPa": 2.7, "kinetic_energy_and_motion": "Ga 71%, Y 25%"}, {"frequency_cm-1": 193, "symmetry": "Ag", "allowed_in": "Raman", "gruneisen_parameter": 1.74, "slope_cm-1_per_GPa": 3.2, "kinetic_energy_and_motion": "Ga 94%"}, {"frequency_cm-1": 195, "symmetry": "B2u", "allowed_in": "infrared", "gruneisen_parameter": 1.55, "slope_cm-1_per_GPa": 2.9, "kinetic_energy_and_motion": "Ga 63%, Rh 26%"}, {"frequency_cm-1": 214, "symmetry": "Au", "allowed_in": "neither Raman nor infrared", "gruneisen_parameter": 1.63, "slope_cm-1_per_GPa": 3.3, "kinetic_energy_and_motion": "Ga 100%"}, {"frequency_cm-1": 221, "symmetry": "B2u", "allowed_in": "infrared", "gruneisen_parameter": 1.47, "slope_cm-1_per_GPa": 3.1, "kinetic_energy_and_motion": "Ga 56%, Rh 41%"}, {"frequency_cm-1": 222, "symmetry": "B3g", "allowed_in": "Raman", "gruneisen_parameter": 1.65, "slope_cm-1_per_GPa": 3.5, "kinetic_energy_and_motion": "Ga 57%, Rh 40%"}, {"frequency_cm-1": 222, "symmetry": "B2g", "allowed_in": "Raman", "gruneisen_parameter": 1.68, "slope_cm-1_per_GPa": 3.6, "kinetic_energy_and_motion": "Ga 88%"}, {"frequency_cm-1": 226, "symmetry": "Ag", "allowed_in": "Raman", "gruneisen_parameter": 2.08, "slope_cm-1_per_GPa": 4.5, "kinetic_energy_and_motion": "Ga 92%"}, {"frequency_cm-1": 234, "symmetry": "B1u", "allowed_in": "infrared", "gruneisen_parameter": 1.93, "slope_cm-1_per_GPa": 4.3, "kinetic_energy_and_motion": "Ga 75%, Rh 24%"}, {"frequency_cm-1": 238, "symmetry": "B1g", "allowed_in": "Raman", "gruneisen_parameter": 1.56, "slope_cm-1_per_GPa": 3.6, "kinetic_energy_and_motion": "Ga 74%, Rh 26%"}, {"frequency_cm-1": 241, "symmetry": "B3u", "allowed_in": "infrared", "gruneisen_parameter": 1.49, "slope_cm-1_per_GPa": 3.5, "kinetic_energy_and_motion": "Ga 71%, Rh 26%"}], "bulk_modulus_GPa": 104, "percent_change_of_axes_for_1_percent_of_volume": {"a": 0.29, "b": 0.38, "c": 0.33}}, "structure": {"cell": {"a": 4.171, "b": 9.724, "c": 12.303}, "sites": [["Y", "2a", 0, 0, 0], ["Y", "4i", 0, 0, 0.3285], ["Rh", "2d", 0.5, 0, 0.5], ["Rh", "4h", 0, 0.2236, 0.5], ["Ga", "8l", 0, 0.2832, 0.122], ["Ga", "8l", 0, 0.3688, 0.3297]], "relaxed_in": "r²SCAN", "starting_structure": "a calculated one from the Materials Project"}, "ground_state": {"method": "r²SCAN", "program": "dft", "energy_above_hull_meV_per_atom": 43, "magnetic_order": "none"}, "notes_on_the_results": {"notes": ["If it's really a metal, free electrons largely hide the infrared lines.", "A separate calculation of its harmonic spectrum, by frozen waves, found no imaginary mode at its own wavevectors."]}, "run_times": {"this_property": ["r²SCAN relaxation in a fixed cell, 6 runs (14 atoms, 375 k-points): from 18 s (1 step) to 60 s (4 steps) on 16 vCPUs (Intel Xeon), summing to 3.4 min.", "r²SCAN DFPT Γ-point phonons with their ground state, 3 runs (14 atoms, 375 k-points): 63 to 69 min each on 16 vCPUs (Intel Xeon), summing to 3.3 h.", "Together these used 53 vCPU-hours."]}}